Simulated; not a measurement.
{"formula": "Pb2LaF11", "space_group": "Ibam", "property": "orbital make-up of the electronic states", "method": {"name": "r²SCAN, with Löwdin's projections of the states", "program": "our DFT code", "known_error": "In our tests on 61 crystals, our DFT code and VASP agreed within 0.05 eV on a centre and 1 point on a share nine times in ten, but another choice of orbitals often changes a share by 10 to 60% of itself, and typically moves a centre by 0.1 eV, or by 0.3 for an early metal's d and 0.7 for a metal's p."}, "notes": ["Our DFT code projects the states on free atoms' orbitals, made orthogonal by Löwdin's method, and our own script averages over energy, so counts and shares are approximate.", "A shell's centre is the mean energy of the middle 80% of its filled states, over all its element's atoms, and its marks are the means around their 10% and 90% points. Its count includes its share of the bonds, so a formally empty shell has one too.", "What a shell has below the lowest energy that is counted, as in the 2s bands of N, O and F, is left out, so its count can be short.", "Energies are from the valence-band top, and states are counted down to −12 eV, or −17 for Pb 6s. A shell may have gaps between its marks, so its centre is a mean and needn't be a level. Weight in a distant band can pull a mark far out, and the centre too.", "The shares of the highest filled and the lowest empty state are means over any states that are degenerate with them. Those within 0.3 eV can differ, since a flatter band nearby can outweigh that state.", "The rest of the states lies in shells that aren't named, such as most elements' outer s, or in no orbital, as between the atoms. Most metals' empty p shells aren't projected on, so their neighbours' counts and shares take in part of that weight.", "The d shell of La is wide enough to take in part of the neighbours' states, so its weight in the filled states can be too high.", "The f shell of La is empty in the free atom, so its count is mixed in from other states, and its weight in the filled states depends much on the projection.", "These states are calculated without spin–orbit coupling, which would split Pb 6p.", "The remaining notes are on the crystal's structure and ground state.", "The gap of a halide in r²SCAN is typically 25 to 35% too narrow, by our tests."], "structure": {"cell": {"a": 7.981, "b": 10.299, "c": 11.155}, "sites": [["Pb", "8j", 0.1356, 0.3194, 0], ["La", "4a", 0, 0, 0.25], ["F", "4d", 0.5, 0, 0], ["F", "8j", 0.1298, 0.7152, 0], ["F", "16k", 0.0998, 0.1856, 0.1385], ["F", "16k", 0.2347, 0.074, 0.3702]], "relaxed_in": "r²SCAN", "starting_structure": "a calculated one from the Alexandria database"}, "values": {"filled_shells": {"Pb 6s": {"electrons_per_atom": 0.8, "centre_eV": -6.25, "lower_mark_eV": -6.9, "upper_mark_eV": -5.1}, "Pb 6p": {"electrons_per_atom": 0.6, "centre_eV": -3.05, "lower_mark_eV": -3.9, "upper_mark_eV": -1.8}, "La 5d": {"electrons_per_atom": 0.8, "centre_eV": -2.14, "lower_mark_eV": -3.4, "upper_mark_eV": -1.2}, "La 4f": {"electrons_per_atom": 0.2, "centre_eV": -1.46, "lower_mark_eV": -3.1, "upper_mark_eV": -0.7}, "F 2p": {"electrons_per_atom": 5.5, "centre_eV": -1.38, "lower_mark_eV": -3.3, "upper_mark_eV": -0.4}}, "shares_within_0.3_eV_of_the_valence_band_top_percent": {"F 2p": 99}, "shares_within_0.3_eV_of_the_conduction_band_bottom_percent": {"Pb 6s": 48, "F 2p": 36, "Pb 6p": 1, "La 5d": 1, "the rest": 14}, "shares_of_the_highest_filled_state_percent": {"F 2p": 99}, "shares_of_the_lowest_empty_state_percent": {"Pb 6s": 48, "F 2p": 34, "La 5d": 1, "Pb 6p": 1, "the rest": 17}}, "ground_state": {"method": "r²SCAN", "program": "our DFT code", "energy_above_hull_meV_per_atom": 13, "magnetic_order": "none"}, "run_times": {"this_property": ["Our DFT code, r²SCAN single point with density of states (28 atoms, 4×4×4 k-mesh, 9×9×9 k-mesh for the density of states): 2.0 min on 16 vCPUs (Intel Xeon)."]}}